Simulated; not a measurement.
{"formula": "FrRbAt2", "space_group": "R-3m", "property": "spin–orbit splittings at the band edges", "method": {"name": "r²SCAN with spin–orbit coupling", "program": "dft", "known_error": "In our tests on 11 semiconductors with no atom heavier than tellurium, r²SCAN's split-off energies were typically 5% under the measured ones (in Carrier and Wei, arXiv:cond-mat/0403409), while its gaps are usually too narrow, and its spin splittings have had only one test against measurement (Sakano et al., arXiv:1205.3005)."}, "notes": ["The bands, and so the gap, were made self-consistent with spin–orbit coupling, with no atom moved.", "The crystal has an inversion, which with time reversal keeps every level twofold, so no band's spins are split.", "The remaining notes are on the crystal's structure and ground state.", "Nearly all the compounds of At and Fr from which the hull is built are copies of like elements' compounds, so a missing competing phase is likelier than usual.", "Spin–orbit coupling, left out unless a result names it, is strong in At. In our r²SCAN tests it raised four astatides' formation energies by 0.2 eV per At atom, lowered KAtF₄'s by as much, and narrowed the astatides' gaps by up to 0.9 eV.", "The gap in r²SCAN+rVV10 is typically 20 to 30% too narrow, by our tests.", "With spin–orbit coupling a gap in r²SCAN+rVV10 is usually too narrow, so it needn't be nearer the real one than the gap without."], "structure": {"cell": {"a": 5.437, "c": 26.947}, "sites": [["Fr", "3a", 0, 0, 0], ["Rb", "3b", 0, 0, 0.5], ["At", "6c", 0, 0, 0.2432]], "relaxed_in": "r²SCAN+rVV10", "starting_structure": "a guess, made by putting other elements into another crystal's structure, with its cell estimated from like compounds, by learned potentials and a fit to DFT's volumes"}, "values": {"r²SCAN_gap_without_the_coupling_eV": 3.5, "r²SCAN_gap_with_the_coupling_eV": 2.66, "valence_top_at": "Γ", "conduction_bottom_at": "Γ", "valence_spin_splitting_meV": 0, "valence_spin_splitting_coefficient_α_eV_Å": 0, "conduction_spin_splitting_meV": 0, "conduction_spin_splitting_coefficient_α_eV_Å": 0}, "ground_state": {"method": "r²SCAN+rVV10", "program": "dft", "energy_above_hull_meV_per_atom": 32, "magnetic_order": "none"}, "notes_on_the_results": {"notes": ["Without the coupling, the valence edge at Γ has three levels within 16 meV. With it, the second pair of levels there lies 17 meV lower than the first, and the third 479 meV lower. The closest fit to one threefold level has a split-off energy of 470 meV. That doesn't count as a value, since without the coupling another level lies 372 meV lower, and the coupling here may be strong enough to mingle the two.", "Without the coupling, the conduction edge isn't a threefold level that lies clear of the other bands, so it gets no split-off energy."]}, "run_times": {"this_property": ["r²SCAN single point, 2 runs (4 atoms): 7 s (49 k-points) and 19 s (196 k-points) on 4 vCPUs (Intel Xeon).", "r²SCAN single point with band energies, 2 runs (4 atoms, 49 k-points): 10 s (bands at 3 k-points) and 23 s (bands at 35 k-points) on 4 vCPUs (Intel Xeon).", "r²SCAN+SOC single point with band energies (4 atoms, 49 k-points, with a search for the band edges over many further k-points): 21 s on 16 vCPUs (AMD EPYC).", "Together these used 9.5 vCPU-minutes."]}}